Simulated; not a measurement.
{"formula": "Ni", "space_group": "Fm-3m", "property": "relaxed structure and ground state", "method": {"name": "AM05", "program": "VASP 6.6.1", "in_general": "The crystal is relaxed with density functional theory in VASP, a plane-wave PAW code, using AM05, a GGA functional, with spin. DFT starts from a learned potential's guess (PET-MAD or PET-OMat) where that lies near the starting structure, and from the starting structure too where the guess goes far. A few collinear magnetic orders are tried wherever a moment survives, and the relaxation keeps the starting symmetry unless such an order lowers it. All this is at 0 K, for perfectly ordered crystals, without zero-point energy, spin–orbit coupling, a Hubbard U or long-range dispersion forces. VASP gives the energies, forces and stresses, and our own optimiser moves the atoms and the cell, with the stress corrected for the finite cutoff."}, "values": {"volume_Å3_per_atom": 10.36, "density_g_per_cm3": 9.41, "formation_energy_eV_per_atom": 0.0, "band_gap_eV": 0.0, "magnetic_order": "ferromagnetic", "net_spin_moment_μB_per_formula_unit": 0.64, "largest_atomic_spin_moment_μB": 0.68}, "structure": {"cell": {"a": 3.461}, "sites": [["Ni", "4a", 0, 0, 0]], "relaxed_in": "AM05", "starting_structure": "a measured one from the Crystallography Open Database", "before_relaxation": {"space_group": "Fm-3m", "cell": {"a": 3.524}, "sites": [["Ni", "4a", 0, 0, 0]]}}, "measured": ["Measured at 293 K: a = 3.524 Å (Suh et al., Journal of Materials Science, 1988; COD 9013024). The relaxed volume is 5.3% smaller."], "notes_on_the_results": {"notes": ["Relaxed Ni: space group Fm-3m, 1 atom in the primitive cell, 10.36 Å³ per atom, 9.41 g/cm³", "Neighbours: Ni has 12 Ni at 2.45 Å [cuboctahedron].", "Formation energy: 0.000 eV per atom, from ferromagnetic fcc Ni (space group Fm-3m).", "Magnetism: ferromagnetic, with a net moment of 0.64 μB per formula unit (μ₀M = 0.722 T). The moments within atomic spheres, whose radii are about 0.4 of each atom's shortest bond and so grow with it, are Ni 0.68 μB.", "This is the lowest state found from eight collinear starts. On the structure relaxed from parallel spins, rougher runs with fewer k-points give the states these energies in meV per Ni, by the share of Ni–Ni pairs that are opposed: parallel, 0; 1/4 at 2.45 Å (0.4 μB on Ni), +45; half at 2.45 Å (0.2 μB on Ni), +55; 1/3 at 2.45 Å (0.2 μB on Ni), +56. With each relaxed and with the full k-points, the best other state of short period lies 52 meV per Ni higher. An order that turns over less often, as with two layers up and two down, or unevenly, as with one spin in four, lies closer to parallel spins, at +45 meV per Ni in the rougher runs, but isn't counted as the best other state. The list leaves out the state without moments, which lies at +58.", "Band gap (AM05): none, so it is a metal. The density of states at the Fermi level, averaged over about 0.1 eV, is 1.70 per eV per atom. Its spin polarisation is 80%, in favour of the minority spin."]}, "run_times": {"this_calculation": ["VASP, AM05 single point, 9 runs (light settings): from 5 s (1 atom, 16×16×16 k-mesh) to 71 s (4 atoms, 1,024 k-points, spin-polarised) on 16 vCPUs, summing to 4.2 min.", "The learned potential PET-OMat, finite-difference Hessian to precondition DFT's relaxation, 3 runs: from 8 s to 14 s (both of those: 1 atom) on 4 vCPUs (Intel Xeon), summing to 31 s.", "VASP, AM05 relaxation, 3 runs (spin-polarised, 3 steps): from 34 s (1 atom, 22×22×22 k-mesh) to 1.8 min (2 atoms, 5,324 k-points) on 16 vCPUs, summing to 3.4 min.", "VASP, AM05 single point with band energies (1 atom, 22×22×22 k-mesh, bands at 298 k-points, spin-polarised): 30 s on 16 vCPUs (AMD EPYC).", "Together these used 2.2 vCPU-hours."]}}